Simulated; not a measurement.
{"formula": "MgZrN2", "space_group": "I4_1/amd", "property": "lattice thermal conductivity", "of": {"temperature_K": 600}, "method": {"name": "the phonons' Boltzmann equation with three-phonon, four-phonon and isotope scattering, and wave-like tunnelling between branches, on forces from r²SCAN", "program": "The DFT code, phono3py 4.13 and FourPhonon 1.3, with our own scripts for the force constants", "known_error": "In our test of r²SCAN near 300 K on 7 crystals with such strongly damped phonons, it was typically a factor of 1.4 from the measured value, and mostly too low."}, "notes": ["The crystal is taken as perfectly ordered, and any mixing of its elements on one kind of site, as in a solid solution, would usually lower the conductivity, and greatly if their masses differ widely.", "The conductivity is a mean over directions, for the perfect lattice as it is at 0 K, whether or not that survives to this temperature.", "The force constants were fitted to the forces in 90 randomly displaced supercells, with Born charges found by perturbation theory with r²SCAN.", "The strongest bonds set the cubic forces' share, which says little of a loosely held atom.", "The carriers' medians are weighted by the heat that each mode carries, and that of the free path needn't be the product of the other two. These medians follow whichever modes still carry the heat, so more scattering can raise them.", "Branches are counted from the lowest at each wavevector.", "The phonons' mesh has 1,210 wavevectors, and a listed mode's share of the heat is that of all its equivalent wavevectors together. The modes nearest Γ also stand for the longer waves that the mesh misses, so their shares, and those of the lowest frequencies, depend on the mesh. The four-phonon rates are sampled at random, so the lifetime and share of a mode that is scattered mostly that way can be far off.", "Tunnelling between branches is in the conductivity, and is left out of the shares of the heat and of the medians.", "The grains' walls are taken to scatter every phonon. The values by axis within one grain have the bulk crystal's tunnelling.", "Wavevectors q are in the reciprocal axes of the conventional cell."], "caution": "Some of these results are doubtful; see the notes after them.", "values": {"conductivity_W_per_m_K": 5.9, "conductivity_by_axis_W_per_m_K": {"a": 6.2, "b": 6.2, "c": 5.2}, "isotopically_pure_conductivity_W_per_m_K": 5.9, "conductivity_in_100_nm_grains_W_per_m_K": 3.9, "conductivity_by_axis_within_one_100_nm_grain_W_per_m_K": {"a": 4.0, "b": 4.0, "c": 3.5}, "frequency_below_which_heat_is_carried_in_100_nm_grains_cm-1": {"50%": 121, "90%": 429}, "percent_of_heat_by_the_lowest_three_branches_in_100_nm_grains": 59, "lattice_thermal_diffusivity_mm2_per_s": 1.7, "isochoric_heat_capacity_MJ_per_m3_K": 3.36, "heat_carriers": {"median_free_path_nm": 43, "median_speed_km_per_s": 4.9, "median_lifetime_ps": 5.6, "percent_of_heat_capacity_that_carries_half_the_heat": 0.25}, "frequency_below_which_heat_is_carried_cm-1": {"50%": 79, "90%": 364}, "percent_of_heat_by_frequency_cm-1": {"0 to 50": 28, "50 to 100": 33, "100 to 150": 12, "150 to 200": 4, "200 to 250": 3, "250 to 300": 4, "300 to 350": 5, "350 to 400": 3, "400 to 450": 3, "450 to 500": 3, "over 500": 3}, "percent_of_heat_by_branch": {"1": 20, "2": 36, "3": 19, "4": 2, "5": 2, "6": 1, "7 to 24": 22}, "modes_that_carry_the_most_heat": [{"branch": 2, "at": "q = (1/11, 0, 0)", "equivalent_wavevectors": 4, "frequency_cm-1": 38, "speed_km_per_s": 5.3, "lifetime_ps": 75, "percent_of_heat": 10.9}, {"branch": 1, "at": "q = (1/11, 0, 0)", "equivalent_wavevectors": 4, "frequency_cm-1": 37, "speed_km_per_s": 5.3, "lifetime_ps": 52, "percent_of_heat": 7.6}, {"branch": 2, "at": "q = (1/11, 0, 1/5)", "equivalent_wavevectors": 8, "frequency_cm-1": 53, "speed_km_per_s": 5.0, "lifetime_ps": 28, "percent_of_heat": 6.3}, {"branch": 2, "at": "q = (0, 0, 1/5)", "equivalent_wavevectors": 2, "frequency_cm-1": 39, "speed_km_per_s": 5.1, "lifetime_ps": 54, "percent_of_heat": 4.0}, {"branch": 1, "at": "q = (0, 0, 1/5)", "equivalent_wavevectors": 2, "frequency_cm-1": 39, "speed_km_per_s": 5.1, "lifetime_ps": 54, "percent_of_heat": 4.0}, {"branch": 3, "at": "q = (1/11, 0, 1/5)", "equivalent_wavevectors": 8, "frequency_cm-1": 83, "speed_km_per_s": 8.1, "lifetime_ps": 6.2, "percent_of_heat": 3.7}, {"branch": 3, "at": "q = (1/11, 1/11, 0)", "equivalent_wavevectors": 4, "frequency_cm-1": 86, "speed_km_per_s": 8.6, "lifetime_ps": 9.8, "percent_of_heat": 3.2}, {"branch": 2, "at": "q = (1/11, 1/11, 0)", "equivalent_wavevectors": 4, "frequency_cm-1": 52, "speed_km_per_s": 5.2, "lifetime_ps": 26, "percent_of_heat": 3.2}], "heat_capacity_weighted_anharmonic_linewidth_percent_of_frequency": 4.2, "cubic_forces_at_classical_thermal_displacements_percent_of_harmonic": 15, "four_phonon_percent_of_heat_carrying_phonons_scattering": 16, "tunnelling_percent_of_conductivity": 11}, "structure": {"origin_choice": 2, "cell": {"a": 4.457, "c": 9.209}, "sites": [["Mg", "4a", 0, 0.75, 0.125], ["Zr", "4b", 0, 0.25, 0.375], ["N", "8e", 0, 0.25, 0.1347]], "relaxed_in": "r²SCAN", "starting_structure": "a calculated one from the Materials Project"}, "ground_state": {"method": "r²SCAN", "program": "dft", "energy_above_hull_meV_per_atom": 0, "magnetic_order": "none"}, "notes_on_the_results": {"notes": ["The conductivity would be 19% higher without four-phonon scattering, and unchanged in the relaxation-time approximation.", "Our own correction for the longest sound waves, which phono3py's mesh samples poorly, gives 17% of the conductivity.", "Tunnelling isn't calculated again for the mean values without four-phonon scattering, with one isotope of each element and in grains, but is held at 0.66 W/(m K).", "By the fitted force constants, the lowest optical mode at Γ is 177 cm⁻¹, moving the atoms mostly perpendicular to c, with 97% of its kinetic energy on Zr; and the lowest mode of the waves that double the cell, at q = (1/2, 0, 1/2), is 115 cm⁻¹, with 84% of its kinetic energy on Zr and 11% on Mg.", "At 600 K its phonons are strongly damped. Heat then also shifts their frequencies, which is left out, and can change the value by a third or more.", "A separate calculation of its harmonic spectrum, by frozen waves, found no imaginary mode at its own wavevectors.", "The remaining notes are on the crystal's structure and ground state.", "At its size, the gap in r²SCAN is typically 20 to 40% too narrow, by our tests, and can be under half the real one."]}, "run_times": {"this_property": ["Drawing of randomly displaced supercells: 1 s on 4 vCPUs (AMD EPYC).", "r²SCAN single point, 76 runs: from 7 s (24 atoms, 16 k-points) to 28 s (40 atoms, 12 k-points) on 4 vCPUs (AMD EPYC), summing to 19 min.", "r²SCAN single point, 18 runs: from 6 s (40 atoms, 16 k-points) to 16 s (40 atoms, 36 k-points) on 16 vCPUs (AMD EPYC), summing to 2.7 min.", "r²SCAN DFPT permittivity and Born charges with their ground state (8 atoms, 245 k-points, 980-point k-mesh for the density and further k-points of its own for the field's response): 16 s on 16 vCPUs (AMD EPYC).", "phono3py and FourPhonon, phonon Boltzmann transport with three-phonon scattering and randomly sampled four-phonon processes, after a fit of force constants to given forces (8 atoms, 1,210 three-phonon q-points): 2.6 min on 16 vCPUs (AMD EPYC).", "Together these used 2.8 vCPU-hours."]}}